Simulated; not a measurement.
{"formula": "Ba2(OH)2ICl", "space_group": "P3m1", "property": "refractive index and optical absorption", "method": {"name": "r²SCAN by independent particles, moved to HSE06's gap, without excitons, local fields, phonons or spin–orbit coupling", "program": "dft", "known_error": "In our tests on 54 crystals with direct gaps over 1.2 eV, it missed the refractive index measured below the gap by 3% on average, while Abbe numbers were about a quarter too high, and absorption near the edge was often only half the measured."}, "notes": ["If p, d or f levels of I form a band edge, spin–orbit coupling mixes them, which can brighten a weak or forbidden transition, though not one that parity forbids, and can shrink the spread between polarisations.", "The remaining notes are on the crystal's structure and ground state.", "The gap in r²SCAN is typically 20 to 30% too narrow, by our tests.", "With spin–orbit coupling a gap in r²SCAN is usually too narrow, so it needn't be nearer the real one than the gap without."], "caution": "Some of these results are doubtful; see the notes after them.", "structure": {"cell": {"a": 4.493, "c": 11.108}, "sites": [["Ba", "1a", 0, 0, 0], ["Ba", "1b", "1/3", "2/3", 0.4606], ["O", "1c", "2/3", "1/3", 0.4026], ["O", "1c", "2/3", "1/3", 0.9416], ["H", "1c", "2/3", "1/3", 0.3156], ["H", "1c", "2/3", "1/3", 0.8544], ["I", "1a", 0, 0, 0.6792], ["Cl", "1b", "1/3", "2/3", 0.174]], "relaxed_in": "r²SCAN", "starting_structure": "a calculated one from the Open Quantum Materials Database"}, "values": {"refractive_index_at_long_wavelengths": 1.74, "electronic_permittivity": 3.03, "refractive_index_at_589_nm": 1.77, "refractive_index_at_589_nm_by_polarisation": {"across c": 1.76, "along c": 1.79}, "birefringence_at_long_wavelengths": 0.023, "birefringence_at_589_nm": 0.023, "abbe_number": 34, "onset_of_direct_absorption_at_1_per_μm_eV": 5.56, "onset_above_band_gap_eV": 0.86, "onset_of_direct_absorption_at_10_per_μm_eV": 5.71, "direct_absorption_at_589_nm_per_μm": 0, "efficiency_of_an_ideal_solar_cell_0.5_μm_thick_by_direct_absorption_percent": 0.0}, "ground_state": {"method": "r²SCAN", "program": "dft", "energy_above_hull_meV_per_atom": 25, "magnetic_order": "none"}, "notes_on_the_results": {"notes": ["Every transition is moved up by 0.57 eV, which makes the least direct gap 4.70 eV, as in HSE06. That is also its band gap.", "The transition across r²SCAN's least direct gap, at Γ, is weak: its Kane energy 2|p|²/m is 0.59 eV, as a mean over polarisations (0.88 across c and 0.00 along c). That is summed over the 2 transitions within about 0.03 eV of the lowest. The first transition at that point whose mean Kane energy is 1 eV or more lies 0.86 eV higher.", "Direct absorption that is under 1 per μm, but can still matter in a thick piece, begins at the least direct gap of 4.70 eV.", "Some polarisation reaches 1 per μm at 5.55 eV, and at 5.78 eV all of them do, a spread of 0.23 eV. By axis, it is first reached at 5.55 eV across c and 5.78 eV along c.", "Up to 12 eV, the mean ε₂, smoothed by 0.1 eV, has peaks of 4.8 at 7.7 eV, 3.3 at 9.7 eV and 3.3 at 10.4 eV.", "Spin–orbit coupling, which is left out, narrows the least direct gap by 0.35 eV, and may move the onsets by as much.", "The onsets share the error of HSE06's gap. In our tests on crystals other than halides to which it gave 4 to 6 eV, HSE06 missed 14 measured band gaps by 0.4 eV on average, nearly always too narrow, and 28 edges of absorption by as much, either way."]}, "run_times": {"this_property": ["HSE06 single point with band energies (8 atoms, 36 k-points, bands at 2 k-points): 39 s on 16 vCPUs (Intel Xeon).", "r²SCAN single point with independent-particle optics (8 atoms, 144 k-points, 76 bands, k·p interpolation between the k-points): 45 s on 4 vCPUs (Intel Xeon).", "r²SCAN single point with independent-particle optics (8 atoms, 144 k-points, 1 k-point for the optics, 29 empty bands): 24 s on 4 vCPUs (Intel Xeon).", "Together these used 15 vCPU-minutes."]}}